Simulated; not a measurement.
{"material": "ScPt on 3C-SiC(110)", "family": "contacts to silicon carbide", "design": {"semiconductor": "3C-SiC", "face": "(110)", "contact": "ScPt"}, "name": "ScPt on 3C-SiC(110)", "semiconductor": "3C-SiC", "semiconductor_face": "(110)", "contact": "ScPt", "contact_structure": "relaxed from COD 1523662", "contact_space_group": "Pm-3m", "spin": "none, so any magnetic order is left out", "terminating_element": null, "segregated_element": null, "method": "Periodic cells of alternating semiconductor and contact, each with two interfaces and its own orientation of the contact, which takes the strain. The learned potential PET-MAD chose each cell's endings and arrangement. Our DFT code then relaxed all but the semiconductor's middle in r²SCAN (PAW, 480 eV). A barrier joins r²SCAN's Fermi level to the bulk's HSE06 band edges through the electrostatic potential in that middle, with spin–orbit coupling in the valence edge. It and the interface energy are means of the cell's two interfaces. The interface energy is against the bulk semiconductor and the strained contact, whose strain energy is the learned potential's, at the chemical potentials given, which are in the middle of any range that is left free, and against the pure element for any added atoms. That with no reservoir has each cell at the potentials that favour it least, of those that the two crystals allow. A relaxation has settled once its forces are under 0.12 eV/Å and the next step promises under 0.03 eV, or once they are under 0.35 eV/Å and two steps have gained under 0.03 eV.", "check_against_measurements": {"summary": "This method failed its comparison with measurements on such contacts. Against 8 published barriers of cleanly laid or reacted contacts on bare 6H-SiC, it was 0.39 eV off (root mean square), and 0.18 eV too high on average. Seven more, on oxygen-covered 3C-SiC, were 0.71 eV too low. Over all 15, the difference between two contacts was 0.51 eV off, which is worse than the 0.41 eV of predicting none, and had the right sign in only 12 of 23 pairs that differ by 0.2 eV or more. Most compounds, and interface energies, are unchecked. The calculated gaps are 0.11 to 0.14 eV under the measured ones in Hara's thesis (Kyoto University). So these values are this method's, and aren't known to be a real contact's.", "properties": {}}, "notes": ["every interface is clean and at 0 K; the search lets the outer 3 to 4 Å of each crystal mix, which for a reactive metal can take up most or all of the contact, as that may be only 11 Å thick", "the search is short and can miss the lowest arrangement, and the barriers have no image lowering or band bending", "the k-mesh is shifted to leave out the zone's centre, so states at a band's very edge aren't sampled; a negative barrier means that the Fermi level lies in the band, and its size is rough", "VASP supplied the band edges' small steps from the k-mesh to the true extrema, and the spin–orbit shift"], "electron_barrier_eV": 0.97, "hole_barrier_eV": 1.25, "hse06_band_gap_eV": 2.22, "interface_energy_J_per_m2": 1.32, "interface_energy_with_no_reservoir_J_per_m2": 1.78, "values_are": "means over the cells", "cells_without_a_result": 0, "barrier_standard_error_eV": 0.26, "barrier_standard_error_is": "from these cells' scatter", "chemical_potentials_against_the_elements_eV": {"Si": -0.36, "C": -0.36, "Sc": -1.32, "Pt": -1.32}, "cells": [{"contact_face": "(110)", "contact_strains_percent": [-6.3, -6.3], "area_angstrom2": 26.8, "formula": "C24Pt12Sc12Si24", "electron_barrier_eV": 1.41, "hole_barrier_eV": 0.81, "interface_energy_J_per_m2": 0.97, "k_mesh": [6, 6, 1], "largest_force_eV_per_angstrom": 0.036, "relaxation_settled": true, "thickest_mixed_layer_angstrom": 0.0, "contact_atoms": 24, "contact_atoms_over_3.6_angstrom_from_the_semiconductors": 16, "structure_from_the_learned_potential": {"lattice_angstrom": [[3.079, 4.354, 0.0], [-3.079, 4.354, 0.0], [-1.553, 0.029, 34.129]], "species": ["Sc", "Sc", "Pt", "Pt", "Pt", "Pt", "Sc", "Sc", "Si", "Si", "C", "C", "C", "C", "Si", "Si", "Si", "C", "Si", "C", "Si", "C", "Si", "C", "Si", "C", "Si", "C", "Si", "C", "Si", "C", "Si", "C", "Si", "C", "Si", "C", "Si", "C", "Si", "C", "Si", "C", "Si", "C", "Si", "C", "Si", "Si", "C", "C", "C", "C", "Si", "Si", "Sc", "Sc", "Pt", "Pt", "Pt", "Pt", "Sc", "Sc", "Pt", "Pt", "Sc", "Sc", "Pt", "Pt", "Sc", "Sc"], "cartesian_positions_angstrom": [[0.002, 1.616, -13.386], [0.002, 5.97, -13.386], [-1.539, 3.797, -12.96], [1.54, 3.797, -12.96], [1.542, 5.963, -10.982], [-1.537, 5.963, -10.982], [0.003, 8.166, -10.477], [0.003, 3.812, -10.477], [1.539, 2.212, -8.471], [-1.54, 2.212, -8.471], [-0.001, 7.602, -8.393], [-0.001, 3.248, -8.393], [-1.542, 5.424, -6.944], [1.536, 5.423, -6.946], [-0.002, -0.006, -6.938], [-0.002, 4.347, -6.938], [-1.541, 6.533, -5.399], [-0.001, 7.621, -5.377], [-1.54, 2.178, -5.4], [-0.002, 3.268, -5.377], [-3.079, 4.354, -3.848], [-1.539, 5.442, -3.848], [0.0, 4.354, -3.848], [1.539, 5.442, -3.848], [-1.539, 6.531, -2.309], [0.0, 7.619, -2.309], [-1.539, 2.177, -2.309], [0.0, 3.265, -2.309], [-3.079, 4.354, -0.77], [-1.539, 5.442, -0.77], [0.0, 4.354, -0.77], [1.539, 5.442, -0.77], [-1.539, 6.531, 0.77], [0.0, 7.619, 0.77], [-1.539, 2.177, 0.77], [0.0, 3.265, 0.77], [-3.079, 4.354, 2.309], [-1.539, 5.442, 2.309], [0.0, 4.354, 2.309], [1.539, 5.442, 2.309], [-1.539, 6.531, 3.848], [0.0, 7.619, 3.848], [-1.539, 2.177, 3.848], [0.0, 3.265, 3.848], [-3.079, 4.356, 5.399], [-1.539, 5.444, 5.376], [0.0, 4.355, 5.4], [1.539, 5.444, 5.376], [-1.539, 2.169, 6.937], [1.539, 2.17, 6.937], [-0.0, 3.246, 6.944], [0.0, 7.599, 6.943], [1.54, 5.421, 8.393], [-1.538, 5.422, 8.393], [0.001, 4.384, 8.473], [0.001, 0.03, 8.473], [1.543, 5.995, 10.477], [-1.535, 5.996, 10.476], [0.001, 3.792, 10.984], [0.002, 8.146, 10.983], [0.004, 5.975, 12.959], [0.004, 1.622, 12.959], [-1.533, 3.797, 13.383], [1.546, 3.797, 13.383], [-0.008, 8.149, 16.087], [-0.008, 3.796, 16.087], [-1.547, 5.972, 15.619], [1.532, 5.972, 15.619], [-0.004, 5.972, 18.041], [-0.004, 1.618, 18.041], [-1.541, 3.798, 18.507], [1.538, 3.798, 18.507]]}, "structure_relaxed_in_r2scan": {"lattice_angstrom": [[3.079, 4.354, 0.0], [-3.079, 4.354, 0.0], [-1.544, 0.014, 33.958]], "species": ["Sc", "Sc", "Pt", "Pt", "Pt", "Pt", "Sc", "Sc", "Si", "Si", "C", "C", "C", "C", "Si", "Si", "Si", "C", "Si", "C", "Si", "C", "Si", "C", "Si", "C", "Si", "C", "Si", "C", "Si", "C", "Si", "C", "Si", "C", "Si", "C", "Si", "C", "Si", "C", "Si", "C", "Si", "C", "Si", "C", "Si", "Si", "C", "C", "C", "C", "Si", "Si", "Sc", "Sc", "Pt", "Pt", "Pt", "Pt", "Sc", "Sc", "Pt", "Pt", "Sc", "Sc", "Pt", "Pt", "Sc", "Sc"], "cartesian_positions_angstrom": [[0.002, 1.593, -13.323], [0.002, 5.947, -13.323], [-1.538, 3.771, -13.037], [1.541, 3.771, -13.037], [1.54, 5.919, -10.96], [-1.538, 5.919, -10.96], [0.001, 8.122, -10.457], [0.001, 3.768, -10.457], [1.54, 2.22, -8.454], [-1.539, 2.22, -8.454], [0.0, 7.601, -8.385], [0.0, 3.247, -8.385], [-1.539, 5.426, -6.947], [1.539, 5.426, -6.947], [0.0, 0.0, -6.927], [0.0, 4.353, -6.928], [-1.539, 6.537, -5.394], [0.0, 7.623, -5.379], [-1.538, 2.183, -5.394], [0.0, 3.27, -5.379], [-3.079, 4.354, -3.848], [-1.539, 5.442, -3.848], [0.0, 4.354, -3.848], [1.539, 5.442, -3.848], [-1.539, 6.531, -2.309], [0.0, 7.619, -2.309], [-1.539, 2.177, -2.309], [0.0, 3.265, -2.309], [-3.079, 4.354, -0.77], [-1.539, 5.442, -0.77], [0.0, 4.354, -0.77], [1.539, 5.442, -0.77], [-1.539, 6.531, 0.77], [0.0, 7.619, 0.77], [-1.539, 2.177, 0.77], [0.0, 3.265, 0.77], [-3.079, 4.354, 2.309], [-1.539, 5.442, 2.309], [0.0, 4.354, 2.309], [1.539, 5.442, 2.309], [-1.539, 6.531, 3.848], [0.0, 7.619, 3.848], [-1.539, 2.177, 3.848], [0.0, 3.265, 3.848], [-3.079, 4.359, 5.396], [-1.539, 5.446, 5.38], [0.0, 4.36, 5.396], [1.539, 5.446, 5.38], [-1.539, 2.177, 6.93], [1.539, 2.177, 6.929], [-0.0, 3.25, 6.95], [0.0, 7.603, 6.951], [1.539, 5.426, 8.39], [-1.539, 5.426, 8.389], [0.0, 4.399, 8.458], [0.0, 0.046, 8.458], [1.539, 5.951, 10.462], [-1.539, 5.951, 10.462], [-0.0, 3.749, 10.969], [-0.0, 8.103, 10.969], [-0.001, 5.956, 13.044], [-0.001, 1.602, 13.044], [-1.54, 3.779, 13.339], [1.539, 3.779, 13.339], [-0.001, 8.147, 15.963], [-0.001, 3.793, 15.963], [-1.541, 5.967, 15.61], [1.538, 5.967, 15.61], [-0.001, 5.972, 18.021], [-0.001, 1.618, 18.021], [-1.541, 3.793, 18.367], [1.538, 3.793, 18.367]]}}, {"contact_face": "(100)", "contact_strains_percent": [4.8, -1.2], "area_angstrom2": 67.0, "formula": "C60Pt24Sc30Si60", "electron_barrier_eV": 1.0, "hole_barrier_eV": 1.22, "interface_energy_J_per_m2": 1.86, "k_mesh": [4, 4, 1], "largest_force_eV_per_angstrom": 0.116, "relaxation_settled": true, "thickest_mixed_layer_angstrom": 0.0, "contact_atoms": 54, "contact_atoms_over_3.6_angstrom_from_the_semiconductors": 40, "structure_from_the_learned_potential": {"lattice_angstrom": [[-6.157, 4.354, 0.0], [-3.079, -8.707, 0.0], [3.041, -0.784, 33.875]], "species": ["Sc", "Sc", "Sc", "Sc", "Sc", "Sc", "Pt", "Pt", "Pt", "Pt", "Pt", "Pt", "Sc", "Sc", "Sc", "Sc", "Sc", "Sc", "C", "C", "Si", "Si", "C", "Si", "C", "Si", "C", "Si", "Si", "C", "Si", "C", "C", "Si", "Si", "Si", "C", "C", "Si", "C", "Si", "C", "Si", "C", "Si", "C", "Si", "C", "Si", "C", "Si", "C", "Si", "C", "Si", "C", "Si", "C", "Si", "C", "Si", "C", "Si", "C", "Si", "C", "Si", "C", "Si", "C", "Si", "C", "Si", "C", "Si", "C", "Si", "C", "Si", "C", "Si", "C", "Si", "C", "Si", "C", "Si", "C", "Si", "C", "Si", "C", "Si", "C", "Si", "C", "Si", "C", "Si", "C", "Si", "C", "Si", "C", "Si", "C", "Si", "C", "Si", "C", "Si", "C", "Si", "C", "Si", "C", "Si", "C", "C", "C", "Si", "Si", "Si", "C", "C", "Si", "C", "Si", "Si", "C", "Si", "C", "Si", "C", "Si", "Si", "C", "C", "Sc", "Sc", "Sc", "Sc", "Sc", "Sc", "Pt", "Pt", "Pt", "Pt", "Pt", "Pt", "Sc", "Sc", "Sc", "Sc", "Sc", "Sc", "Pt", "Pt", "Pt", "Pt", "Pt", "Pt", "Sc", "Sc", "Sc", "Sc", "Sc", "Sc", "Pt", "Pt", "Pt", "Pt", "Pt", "Pt"], "cartesian_positions_angstrom": [[-7.379, -1.897, -14.033], [-5.791, 2.6, -13.954], [-2.604, -3.319, -13.565], [-4.37, -7.547, -13.392], [-4.182, -0.59, -13.55], [-5.565, -4.577, -13.56], [-3.768, 1.896, -12.337], [-6.474, 0.217, -12.407], [-7.918, -4.078, -12.281], [-2.978, -5.617, -12.081], [-1.717, -1.104, -12.112], [-4.02, -2.857, -11.204], [-6.412, -2.05, -10.868], [-5.954, 2.259, -10.648], [-5.496, -5.227, -10.496], [-3.525, -0.048, -10.321], [-3.204, -7.753, -10.218], [-2.11, -4.232, -9.94], [-6.183, -1.109, -8.616], [-6.109, 3.368, -8.57], [-4.573, -2.163, -8.554], [-1.53, -2.007, -8.46], [-3.113, -5.516, -8.435], [-4.556, 2.254, -8.406], [-3.098, -1.03, -8.417], [-7.695, -2.206, -8.398], [-6.129, -5.397, -8.406], [-4.675, -6.515, -8.301], [-6.155, -0.016, -7.036], [-1.538, -3.276, -6.997], [-9.221, -4.367, -6.956], [-4.613, -3.251, -6.965], [-4.629, 1.088, -6.923], [-3.094, -4.364, -6.947], [-6.142, -4.338, -6.922], [-3.099, -0.008, -6.904], [-7.688, -3.286, -6.879], [-1.546, 1.04, -6.857], [-4.619, -2.171, -5.403], [-6.153, -5.44, -5.38], [-4.622, 2.177, -5.384], [-6.156, -1.074, -5.429], [-1.54, -2.19, -5.408], [-3.078, -5.432, -5.385], [-4.616, -6.525, -5.363], [-3.08, -1.099, -5.374], [-7.692, -2.164, -5.378], [-6.16, 3.256, -5.403], [-3.079, 0.0, -3.848], [-4.618, -3.265, -3.848], [-6.157, -4.354, -3.848], [-4.618, 1.088, -3.848], [0.0, 0.0, -3.848], [-1.539, -3.265, -3.848], [-3.079, -4.354, -3.848], [-1.539, 1.088, -3.848], [-6.157, 0.0, -3.848], [-7.696, -3.265, -3.848], [-4.618, -6.531, -2.309], [-3.079, -1.088, -2.309], [-4.618, -2.177, -2.309], [-6.157, -5.442, -2.309], [-7.696, -2.177, -2.309], [-6.157, 3.265, -2.309], [-1.539, -2.177, -2.309], [-3.079, -5.442, -2.309], [-4.618, 2.177, -2.309], [-6.157, -1.088, -2.309], [-3.079, -4.354, -0.77], [-1.539, 1.088, -0.77], [-3.079, 0.0, -0.77], [-4.618, -3.265, -0.77], [-6.157, 0.0, -0.77], [-7.696, -3.265, -0.77], [0.0, 0.0, -0.77], [-1.539, -3.265, -0.77], [-6.157, -4.354, -0.77], [-4.618, 1.088, -0.77], [-1.539, -2.177, 0.77], [-3.079, -5.442, 0.77], [-4.618, -6.531, 0.77], [-3.079, -1.088, 0.77], [-4.618, 2.177, 0.77], [-6.157, -1.088, 0.77], [-7.696, -2.177, 0.77], [-6.157, 3.265, 0.77], [-4.618, -2.177, 0.77], [-6.157, -5.442, 0.77], [0.0, 0.0, 2.309], [-1.539, -3.265, 2.309], [-3.079, -4.354, 2.309], [-1.539, 1.088, 2.309], [-6.157, -4.354, 2.309], [-4.618, 1.088, 2.309], [-6.157, 0.0, 2.309], [-7.696, -3.265, 2.309], [-3.079, 0.0, 2.309], [-4.618, -3.265, 2.309], [-7.696, -2.177, 3.848], [-6.157, 3.265, 3.848], [-1.539, -2.177, 3.848], [-3.079, -5.442, 3.848], [-4.618, -2.177, 3.848], [-6.157, -5.442, 3.848], [-4.618, 2.177, 3.848], [-6.157, -1.088, 3.848], [-4.618, -6.531, 3.848], [-3.079, -1.088, 3.848], [-6.155, 0.012, 5.379], [-7.698, -3.275, 5.402], [0.0, -0.011, 5.405], [-1.539, -3.255, 5.384], [-3.08, 0.006, 5.403], [-4.615, -3.264, 5.38], [-6.161, -4.355, 5.385], [-4.618, 1.101, 5.428], [-3.076, -4.348, 5.364], [-1.541, 1.078, 5.373], [-3.085, -5.49, 6.859], [-6.15, -1.11, 6.88], [-4.637, -6.54, 6.905], [-4.603, -2.161, 6.922], [-1.553, -2.184, 6.946], [-6.167, -5.445, 6.924], [-3.074, -1.074, 6.964], [-7.683, -2.193, 6.957], [-6.154, 3.257, 6.988], [-4.617, 2.16, 7.035], [-3.131, -4.334, 8.303], [-4.59, -3.221, 8.405], [-6.158, -0.022, 8.395], [-4.635, -7.569, 8.416], [-6.092, -4.281, 8.407], [-1.571, -3.335, 8.43], [-3.07, -8.552, 8.458], [-3.038, 0.01, 8.557], [-7.649, -3.177, 8.568], [-4.642, 1.068, 8.618], [-6.773, 2.298, 9.972], [-7.818, -1.244, 10.202], [-5.04, -6.595, 10.328], [-4.006, -3.096, 10.507], [-7.491, -4.311, 10.646], [-4.906, 0.108, 10.868], [-2.528, -0.705, 11.207], [-3.281, -7.721, 12.097], [-1.486, -3.486, 12.094], [-6.44, -1.953, 12.29], [-5.018, 2.384, 12.412], [-5.366, -4.672, 12.368], [-2.737, 1.548, 13.503], [-4.09, -2.461, 13.552], [-2.881, -5.436, 13.365], [-1.141, -1.196, 13.585], [-7.387, -3.988, 14.047], [-5.822, 0.222, 14.037], [-6.061, -2.061, 15.562], [-4.905, -4.853, 15.288], [-3.667, -7.659, 15.119], [-4.618, 2.334, 15.51], [-3.326, -0.496, 15.377], [-1.991, -3.356, 15.149], [-6.906, -4.208, 17.271], [-2.439, 1.641, 16.902], [-0.837, -1.233, 16.8], [-5.43, 0.148, 17.18], [-3.898, -2.758, 16.864], [-2.374, -5.707, 16.665], [-6.704, -1.866, 18.678], [-4.424, -4.994, 18.35], [-3.274, -7.752, 18.544], [-5.154, 2.492, 18.668], [-3.001, -0.61, 18.446], [-1.714, -3.432, 18.447]]}, "structure_relaxed_in_r2scan": {"lattice_angstrom": [[-6.157, 4.354, 0.0], [-3.079, -8.707, 0.0], [3.11, -0.743, 33.86]], "species": ["Sc", "Sc", "Sc", "Sc", "Sc", "Sc", "Pt", "Pt", "Pt", "Pt", "Pt", "Pt", "Sc", "Sc", "Sc", "Sc", "Sc", "Sc", "C", "C", "Si", "Si", "C", "Si", "C", "Si", "C", "Si", "Si", "C", "Si", "C", "C", "Si", "Si", "Si", "C", "C", "Si", "C", "Si", "C", "Si", "C", "Si", "C", "Si", "C", "Si", "C", "Si", "C", "Si", "C", "Si", "C", "Si", "C", "Si", "C", "Si", "C", "Si", "C", "Si", "C", "Si", "C", "Si", "C", "Si", "C", "Si", "C", "Si", "C", "Si", "C", "Si", "C", "Si", "C", "Si", "C", "Si", "C", "Si", "C", "Si", "C", "Si", "C", "Si", "C", "Si", "C", "Si", "C", "Si", "C", "Si", "C", "Si", "C", "Si", "C", "Si", "C", "Si", "C", "Si", "C", "Si", "C", "Si", "C", "Si", "C", "C", "C", "Si", "Si", "Si", "C", "C", "Si", "C", "Si", "Si", "C", "Si", "C", "Si", "C", "Si", "Si", "C", "C", "Sc", "Sc", "Sc", "Sc", "Sc", "Sc", "Pt", "Pt", "Pt", "Pt", "Pt", "Pt", "Sc", "Sc", "Sc", "Sc", "Sc", "Sc", "Pt", "Pt", "Pt", "Pt", "Pt", "Pt", "Sc", "Sc", "Sc", "Sc", "Sc", "Sc", "Pt", "Pt", "Pt", "Pt", "Pt", "Pt"], "cartesian_positions_angstrom": [[-7.278, -1.939, -13.853], [-5.784, 2.484, -13.833], [-2.65, -3.34, -13.633], [-4.267, -7.642, -13.594], [-4.219, -0.59, -13.568], [-5.574, -4.665, -13.602], [-3.65, 1.827, -12.377], [-6.536, 0.215, -12.382], [-7.925, -4.125, -12.291], [-3.167, -5.617, -12.199], [-1.776, -1.097, -12.214], [-4.1, -2.839, -11.215], [-6.407, -1.985, -10.749], [-6.03, 2.23, -10.608], [-5.636, -5.205, -10.472], [-3.51, -0.039, -10.28], [-3.198, -7.72, -10.184], [-2.245, -4.209, -10.018], [-6.179, -1.098, -8.6], [-6.122, 3.367, -8.585], [-4.569, -2.149, -8.549], [-1.54, -2.048, -8.477], [-3.102, -5.531, -8.445], [-4.562, 2.249, -8.422], [-3.089, -1.032, -8.412], [-7.689, -2.196, -8.38], [-6.141, -5.396, -8.391], [-4.687, -6.51, -8.316], [-6.158, -0.002, -7.015], [-1.543, -3.268, -6.971], [-9.226, -4.369, -6.959], [-4.608, -3.25, -6.971], [-4.626, 1.091, -6.924], [-3.091, -4.364, -6.952], [-6.144, -4.328, -6.915], [-3.091, 0.004, -6.902], [-7.692, -3.284, -6.874], [-1.54, 1.055, -6.863], [-4.618, -2.166, -5.401], [-6.154, -5.434, -5.38], [-4.618, 2.177, -5.385], [-6.159, -1.074, -5.425], [-1.537, -2.183, -5.399], [-3.081, -5.433, -5.391], [-4.619, -6.524, -5.362], [-3.08, -1.095, -5.375], [-7.694, -2.163, -5.373], [-6.153, 3.259, -5.403], [-3.079, 0.0, -3.848], [-4.618, -3.265, -3.848], [-6.157, -4.354, -3.848], [-4.618, 1.088, -3.848], [0.0, 0.0, -3.848], [-1.539, -3.265, -3.848], [-3.079, -4.354, -3.848], [-1.539, 1.088, -3.848], [-6.157, 0.0, -3.848], [-7.696, -3.265, -3.848], [-4.618, -6.531, -2.309], [-3.079, -1.088, -2.309], [-4.618, -2.177, -2.309], [-6.157, -5.442, -2.309], [-7.696, -2.177, -2.309], [-6.157, 3.265, -2.309], [-1.539, -2.177, -2.309], [-3.079, -5.442, -2.309], [-4.618, 2.177, -2.309], [-6.157, -1.088, -2.309], [-3.079, -4.354, -0.77], [-1.539, 1.088, -0.77], [-3.079, 0.0, -0.77], [-4.618, -3.265, -0.77], [-6.157, 0.0, -0.77], [-7.696, -3.265, -0.77], [0.0, 0.0, -0.77], [-1.539, -3.265, -0.77], [-6.157, -4.354, -0.77], [-4.618, 1.088, -0.77], [-1.539, -2.177, 0.77], [-3.079, -5.442, 0.77], [-4.618, -6.531, 0.77], [-3.079, -1.088, 0.77], [-4.618, 2.177, 0.77], [-6.157, -1.088, 0.77], [-7.696, -2.177, 0.77], [-6.157, 3.265, 0.77], [-4.618, -2.177, 0.77], [-6.157, -5.442, 0.77], [0.0, 0.0, 2.309], [-1.539, -3.265, 2.309], [-3.079, -4.354, 2.309], [-1.539, 1.088, 2.309], [-6.157, -4.354, 2.309], [-4.618, 1.088, 2.309], [-6.157, 0.0, 2.309], [-7.696, -3.265, 2.309], [-3.079, 0.0, 2.309], [-4.618, -3.265, 2.309], [-7.696, -2.177, 3.848], [-6.157, 3.265, 3.848], [-1.539, -2.177, 3.848], [-3.079, -5.442, 3.848], [-4.618, -2.177, 3.848], [-6.157, -5.442, 3.848], [-4.618, 2.177, 3.848], [-6.157, -1.088, 3.848], [-4.618, -6.531, 3.848], [-3.079, -1.088, 3.848], [-6.156, 0.013, 5.373], [-7.695, -3.269, 5.406], [0.004, -0.008, 5.4], [-1.54, -3.254, 5.393], [-3.075, 0.009, 5.401], [-4.613, -3.26, 5.38], [-6.16, -4.35, 5.381], [-4.618, 1.097, 5.423], [-3.076, -4.347, 5.362], [-1.537, 1.081, 5.374], [-3.083, -5.473, 6.864], [-6.151, -1.104, 6.878], [-4.632, -6.525, 6.898], [-4.602, -2.15, 6.912], [-1.548, -2.183, 6.953], [-6.163, -5.432, 6.92], [-3.067, -1.072, 6.972], [-7.688, -2.187, 6.96], [-6.153, 3.263, 6.976], [-4.611, 2.174, 7.01], [-3.143, -4.335, 8.321], [-4.596, -3.218, 8.386], [-6.148, -0.012, 8.38], [-4.626, -7.558, 8.408], [-6.096, -4.283, 8.422], [-1.561, -3.347, 8.448], [-3.079, -8.574, 8.478], [-3.025, 0.031, 8.547], [-7.659, -3.166, 8.584], [-4.636, 1.083, 8.596], [-6.876, 2.327, 10.033], [-7.802, -1.182, 10.197], [-5.033, -6.552, 10.272], [-4.11, -3.012, 10.466], [-7.549, -4.302, 10.605], [-4.858, 0.206, 10.736], [-2.554, -0.647, 11.23], [-3.289, -7.635, 12.213], [-1.624, -3.454, 12.215], [-6.364, -1.985, 12.289], [-4.988, 2.386, 12.389], [-5.106, -4.738, 12.385], [-2.66, 1.564, 13.553], [-4.005, -2.51, 13.588], [-2.667, -5.499, 13.641], [-1.099, -1.178, 13.651], [-7.264, -4.082, 13.823], [-5.714, 0.215, 13.837], [-6.518, -1.922, 15.413], [-4.9, -4.814, 15.338], [-3.468, -7.708, 15.359], [-4.958, 2.456, 15.419], [-3.384, -0.47, 15.375], [-1.832, -3.358, 15.356], [-7.273, -4.085, 16.987], [-2.658, 1.74, 16.859], [-1.096, -1.16, 16.956], [-5.701, 0.272, 16.989], [-4.189, -2.649, 16.84], [-2.636, -5.541, 16.95], [-6.453, -1.919, 18.504], [-4.925, -4.832, 18.453], [-3.389, -7.684, 18.527], [-5.016, 2.467, 18.511], [-3.39, -0.463, 18.455], [-1.851, -3.366, 18.476]]}}, {"contact_face": "(110)", "contact_strains_percent": [-6.3, -6.3], "area_angstrom2": 40.2, "formula": "C39Pt17Sc18Si41", "electron_barrier_eV": 0.5, "hole_barrier_eV": 1.72, "interface_energy_J_per_m2": 1.14, "rough_electron_barriers_at_the_semiconductors_upper_and_lower_faces_from_the_field_in_its_middle_eV": [0.55, 0.45], "k_mesh": [6, 4, 1], "largest_force_eV_per_angstrom": 0.072, "relaxation_settled": true, "thickest_mixed_layer_angstrom": 1.3, "contact_atoms": 35, "contact_atoms_over_3.6_angstrom_from_the_semiconductors": 20, "structure_from_the_learned_potential": {"lattice_angstrom": [[3.079, 4.354, 0.0], [-6.157, 4.354, 0.0], [2.615, -2.491, 36.394]], "species": ["Sc", "Pt", "Pt", "Sc", "Sc", "Pt", "Pt", "Sc", "Pt", "Sc", "Pt", "Sc", "Si", "C", "Si", "Si", "C", "C", "Si", "C", "Si", "Si", "C", "Si", "C", "Si", "C", "Si", "C", "Si", "C", "Si", "C", "Si", "C", "Si", "C", "Si", "C", "Si", "C", "Si", "C", "Si", "C", "Si", "C", "Si", "C", "Si", "C", "Si", "C", "Si", "C", "Si", "C", "Si", "C", "Si", "C", "Si", "C", "Si", "C", "Si", "C", "Si", "C", "Si", "Si", "C", "C", "Si", "C", "C", "Si", "C", "Si", "C", "Si", "Si", "Si", "C", "C", "Si", "C", "Si", "C", "Si", "C", "Sc", "Sc", "Si", "Pt", "Sc", "Pt", "Pt", "Sc", "Sc", "Pt", "Sc", "Pt", "Sc", "Pt", "Sc", "Pt", "Sc", "Pt", "Sc", "Pt", "Sc", "Pt", "Sc", "Pt"], "cartesian_positions_angstrom": [[-1.638, 6.52, -13.233], [-2.103, 1.796, -13.066], [-3.271, 4.416, -12.799], [-0.199, 3.688, -12.668], [0.066, 0.36, -12.546], [-4.152, 6.779, -11.812], [-1.651, 5.489, -10.676], [-2.776, 3.008, -10.597], [-0.393, 1.866, -10.367], [0.702, 4.26, -9.649], [-2.951, 7.862, -9.463], [-4.22, 5.474, -9.11], [-1.335, 6.477, -8.459], [-3.005, 3.375, -8.405], [-1.296, 2.505, -8.272], [-6.126, 4.357, -7.054], [1.531, 5.43, -6.99], [-4.607, 5.428, -6.933], [-0.075, 4.332, -6.89], [-1.548, 5.477, -6.885], [-3.082, 4.378, -6.84], [-1.547, 6.565, -5.366], [-3.064, 3.252, -5.356], [-4.613, 6.51, -5.437], [-3.093, 7.629, -5.444], [-1.545, 2.149, -5.382], [-0.002, 3.242, -5.38], [-3.079, 4.354, -3.848], [-1.539, 5.442, -3.848], [-6.157, 4.354, -3.848], [-4.618, 5.442, -3.848], [0.0, 4.354, -3.848], [-1.539, 1.088, -3.848], [-1.539, 6.531, -2.309], [-3.079, 3.265, -2.309], [-4.618, 6.531, -2.309], [-3.079, 7.619, -2.309], [-1.539, 2.177, -2.309], [0.0, 3.265, -2.309], [-3.079, 4.354, -0.77], [-1.539, 5.442, -0.77], [-6.157, 4.354, -0.77], [-4.618, 5.442, -0.77], [0.0, 4.354, -0.77], [-1.539, 1.088, -0.77], [-1.539, 6.531, 0.77], [-3.079, 3.265, 0.77], [-4.618, 6.531, 0.77], [-3.079, 7.619, 0.77], [-1.539, 2.177, 0.77], [0.0, 3.265, 0.77], [-3.079, 4.354, 2.309], [-1.539, 5.442, 2.309], [-6.157, 4.354, 2.309], [-4.618, 5.442, 2.309], [0.0, 4.354, 2.309], [-1.539, 1.088, 2.309], [-1.539, 6.531, 3.848], [-3.079, 3.265, 3.848], [-4.618, 6.531, 3.848], [-3.079, 7.619, 3.848], [-1.539, 2.177, 3.848], [0.0, 3.265, 3.848], [-3.079, 4.349, 5.392], [-1.542, 5.438, 5.388], [-6.156, 4.358, 5.383], [-4.614, 5.441, 5.38], [0.0, 4.35, 5.397], [-1.54, 1.091, 5.399], [1.543, 2.185, 6.908], [-1.543, 6.523, 6.924], [-3.075, 7.625, 6.922], [0.0, 3.268, 6.94], [-1.536, 2.172, 6.953], [-3.081, 3.251, 6.941], [-4.598, 5.435, 8.432], [-0.001, 0.032, 8.443], [-1.542, 5.419, 8.466], [-3.089, 4.325, 8.478], [-1.553, 1.091, 8.511], [0.007, 4.331, 8.526], [1.54, 2.209, 9.925], [-1.624, 6.518, 9.971], [-3.078, 7.669, 9.976], [0.002, 3.235, 10.009], [-1.504, 2.167, 10.085], [-3.075, 3.248, 10.111], [-2.812, 4.718, 11.384], [-4.538, 5.58, 11.501], [-6.034, 4.425, 11.521], [-1.456, 1.132, 11.67], [0.527, 3.47, 12.169], [-0.594, 6.469, 12.63], [-1.083, 1.582, 13.511], [-1.8, 4.116, 13.474], [-4.234, 5.305, 13.7], [-3.074, 7.759, 13.737], [0.371, 4.981, 14.992], [-1.782, 6.223, 15.866], [-1.535, 2.993, 15.97], [1.33, 2.565, 15.862], [-0.172, 0.379, 16.127], [-3.738, 4.308, 16.362], [0.613, 4.419, 18.09], [-2.839, 8.184, 18.738], [-3.392, 2.93, 18.651], [-0.832, 2.186, 18.606], [-4.288, 5.977, 18.382], [-1.825, 5.077, 18.72], [-1.52, 3.625, 21.441], [1.168, 3.129, 20.561], [-2.368, 6.643, 21.043], [0.181, 5.706, 20.847], [-0.192, 0.922, 21.08], [-3.884, 4.487, 20.915]]}, "structure_relaxed_in_r2scan": {"lattice_angstrom": [[3.079, 4.354, 0.0], [-6.157, 4.354, 0.0], [2.6, -2.499, 36.422]], "species": ["Sc", "Pt", "Pt", "Sc", "Sc", "Pt", "Pt", "Sc", "Pt", "Sc", "Pt", "Sc", "Si", "C", "Si", "Si", "C", "C", "Si", "C", "Si", "Si", "C", "Si", "C", "Si", "C", "Si", "C", "Si", "C", "Si", "C", "Si", "C", "Si", "C", "Si", "C", "Si", "C", "Si", "C", "Si", "C", "Si", "C", "Si", "C", "Si", "C", "Si", "C", "Si", "C", "Si", "C", "Si", "C", "Si", "C", "Si", "C", "Si", "C", "Si", "C", "Si", "C", "Si", "Si", "C", "C", "Si", "C", "C", "Si", "C", "Si", "C", "Si", "Si", "Si", "C", "C", "Si", "C", "Si", "C", "Si", "C", "Sc", "Sc", "Si", "Pt", "Sc", "Pt", "Pt", "Sc", "Sc", "Pt", "Sc", "Pt", "Sc", "Pt", "Sc", "Pt", "Sc", "Pt", "Sc", "Pt", "Sc", "Pt", "Sc", "Pt"], "cartesian_positions_angstrom": [[-1.633, 6.522, -13.174], [-2.111, 1.818, -13.06], [-3.278, 4.446, -12.814], [-0.178, 3.68, -12.651], [0.072, 0.382, -12.624], [-4.134, 6.802, -11.772], [-1.62, 5.47, -10.636], [-2.789, 3.02, -10.608], [-0.409, 1.878, -10.386], [0.693, 4.248, -9.657], [-2.952, 7.856, -9.434], [-4.219, 5.472, -9.104], [-1.348, 6.49, -8.451], [-3.001, 3.361, -8.398], [-1.3, 2.495, -8.292], [-6.125, 4.354, -7.057], [1.54, 5.437, -6.995], [-4.606, 5.424, -6.921], [-0.069, 4.34, -6.88], [-1.542, 5.478, -6.88], [-3.077, 4.378, -6.846], [-1.549, 6.567, -5.365], [-3.062, 3.254, -5.355], [-4.608, 6.512, -5.434], [-3.091, 7.63, -5.436], [-1.546, 2.152, -5.382], [-0.0, 3.243, -5.375], [-3.079, 4.354, -3.848], [-1.539, 5.442, -3.848], [-6.157, 4.354, -3.848], [-4.618, 5.442, -3.848], [0.0, 4.354, -3.848], [-1.539, 1.088, -3.848], [-1.539, 6.531, -2.309], [-3.079, 3.265, -2.309], [-4.618, 6.531, -2.309], [-3.079, 7.619, -2.309], [-1.539, 2.177, -2.309], [0.0, 3.265, -2.309], [-3.079, 4.354, -0.77], [-1.539, 5.442, -0.77], [-6.157, 4.354, -0.77], [-4.618, 5.442, -0.77], [0.0, 4.354, -0.77], [-1.539, 1.088, -0.77], [-1.539, 6.531, 0.77], [-3.079, 3.265, 0.77], [-4.618, 6.531, 0.77], [-3.079, 7.619, 0.77], [-1.539, 2.177, 0.77], [0.0, 3.265, 0.77], [-3.079, 4.354, 2.309], [-1.539, 5.442, 2.309], [-6.157, 4.354, 2.309], [-4.618, 5.442, 2.309], [0.0, 4.354, 2.309], [-1.539, 1.088, 2.309], [-1.539, 6.531, 3.848], [-3.079, 3.265, 3.848], [-4.618, 6.531, 3.848], [-3.079, 7.619, 3.848], [-1.539, 2.177, 3.848], [0.0, 3.265, 3.848], [-3.083, 4.352, 5.39], [-1.545, 5.44, 5.385], [-6.16, 4.359, 5.383], [-4.619, 5.444, 5.38], [-0.002, 4.352, 5.397], [-1.543, 1.092, 5.397], [1.535, 2.188, 6.91], [-1.552, 6.527, 6.918], [-3.083, 7.63, 6.921], [-0.007, 3.272, 6.939], [-1.543, 2.177, 6.951], [-3.088, 3.254, 6.937], [-4.606, 5.442, 8.431], [-0.014, 0.042, 8.445], [-1.554, 5.427, 8.454], [-3.099, 4.332, 8.472], [-1.563, 1.101, 8.504], [-0.002, 4.341, 8.522], [1.534, 2.216, 9.927], [-1.64, 6.539, 9.951], [-3.094, 7.684, 9.97], [-0.005, 3.245, 10.005], [-1.506, 2.178, 10.081], [-3.082, 3.261, 10.115], [-2.822, 4.728, 11.397], [-4.547, 5.574, 11.486], [-6.046, 4.423, 11.536], [-1.48, 1.138, 11.67], [0.55, 3.462, 12.194], [-0.511, 6.42, 12.528], [-1.068, 1.59, 13.514], [-1.812, 4.158, 13.48], [-4.257, 5.299, 13.686], [-3.049, 7.727, 13.72], [0.429, 4.941, 14.995], [-1.733, 6.166, 15.839], [-1.472, 2.958, 15.972], [1.34, 2.536, 15.858], [-0.146, 0.328, 16.146], [-3.703, 4.274, 16.285], [0.612, 4.406, 18.136], [-2.833, 8.153, 18.756], [-3.358, 2.959, 18.624], [-0.82, 2.162, 18.629], [-4.292, 5.951, 18.364], [-1.81, 5.128, 18.782], [-1.458, 3.672, 21.441], [1.175, 3.139, 20.597], [-2.414, 6.643, 21.066], [0.197, 5.789, 20.921], [-0.199, 0.917, 21.091], [-3.863, 4.437, 20.943]]}}], "notes_on_the_results": {"notes": ["the search could add or remove atoms at the chemical potentials given, as if from a reservoir, and the interface energy includes what that gained; had the two crystals been their only source, with pure elements left over, the same cells would give 1.78 J/m², or less if those elements reacted in turn"]}, "run_times": ["structure search with the learned potential PET-MAD, 3 runs (72 to 174 atoms): 392 to 1,341 s each on 16 vCPUs (AMD EPYC, Intel Xeon).", "r²SCAN relaxation in our DFT code, 3 runs (72 to 174 atoms): 165 to 497 s each on 16 vCPUs (Intel Xeon).", "r²SCAN single point in our DFT code (72 atoms): 331 s on 16 vCPUs (Intel Xeon).", "r²SCAN single point in our DFT code, 2 runs (115 to 174 atoms): 134 to 272 s each on 16 vCPUs (Intel Xeon)."]}